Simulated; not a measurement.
{"formula": "C", "space_group": "Fd-3m", "property": "point defect", "of": {"defect": "interstitial Fe"}, "method": {"name": "DD-RSH-CAM supercell at one k-point, with the atoms relaxed from where r²SCAN left them after a search in PBEsol, and corrected for its size, with r²SCAN's changes of energy in a larger supercell of 280 atoms", "program": "VASP 6.6.1, with our DFT code for the band gap and the permittivities, and pydefect 0.10.1 for the correction", "known_error": "Only four levels of V to Ni in semiconductors were checked, which were 0.5 eV from measured ones on average and up to 1.2; those tests had no larger supercell and no relaxation in the hybrid. This method failed a later check on impurities of many sorts, though it would have passed without the cases in Ge. It missed 6 of 24 measured levels, and we allowed at most a fifth. With each missed one put at a band edge, it was off by 19% of the gap on average, and a guess of mid-gap by 28%. That leaves out 82 more, which it hadn't settled or hadn't been run for. Of the 17 in hosts other than Ge it missed 3, and was off by 14%, against that guess's 25%."}, "notes": ["Where Fe has a partly filled d or f shell, its levels are less sure, since its starting structures and spins come from semilocal functionals, and a hybrid too can misplace such a shell.", "Only its likeliest places were calculated, so a lower one may have been missed. Only the nearest neighbours are listed, so longer bonds may be left out.", "The remaining notes are on the crystal's structure and ground state.", "A real form can lie above another if it is made at high pressure or temperature. DFT can also misrank two forms, as r²SCAN puts rutile above anatase, and hcp Co above bcc.", "The gap in r²SCAN is typically 20 to 30% too narrow, by our tests."], "caution": "Some of these results are doubtful; see the notes after them.", "structure": {"origin_choice": 2, "cell": {"a": 3.56}, "sites": [["C", "8a", 0.125, 0.125, 0.125]], "relaxed_in": "r²SCAN", "starting_structure": "a measured one from the Crystallography Open Database"}, "values": {"host_band_gap_eV": 5.57, "stable_charges": [2, 1, 0, -1], "transition_levels": [{"charges": "+2/+1", "above_valence_band_eV": 0.31, "below_conduction_band_eV": 5.27}, {"charges": "+1/0", "above_valence_band_eV": 1.56, "below_conduction_band_eV": 4.02}, {"charges": "0/-1", "above_valence_band_eV": 4.16, "below_conduction_band_eV": 1.42}], "capture_of_a_carrier": {"charge_before": 1, "captures": "electron", "zero_phonon_line_eV": 4.02, "relaxation_energy_eV": 0.13, "mean_phonon_energy_meV": 87, "huang_rhys_factor": 1.6, "classical_barrier_to_nonradiative_capture_eV": 27.94, "emission_peak_if_radiative_eV": 3.88, "emission_width_at_300_K_eV": 0.26}}, "ground_state": {"method": "r²SCAN", "program": "our DFT code", "energy_above_hull_meV_per_atom": 113, "magnetic_order": "none"}, "notes_on_the_results": {"notes": ["Charges from +4 to −4 were calculated, in a supercell of 128 atoms whose images lie 10.1 Å apart. There, at one mean-value k-point, away from Γ, VASP relaxed 22 defect structures with PBEsol, and then, with r²SCAN, the best at each charge that the defect held. A relaxation stops, often at its first step in the second functional, once it is predicted to gain under 4 meV more in the first or 8 meV in the second, and that gain is counted. One that runs out of steps may have up to 50 meV left. The size correction (after Kumagai and Oba) uses a static permittivity of 5.8.", "VASP then relaxed the perfect cell and seven of the defect's structures in DD-RSH-CAM, on the same lattice. The perfect cell's atoms hardly moved. The valence-band top is the perfect cell's highest level, moved by r²SCAN's step from its k-point to the true top, and the gap of 5.6 eV is DD-RSH-CAM's by our DFT code. DD-RSH-CAM's share of exact exchange falls from 100% at short range to 17% at long range, which is the inverse of the crystal's electronic permittivity, and is half way between at 0.3 Å.", "With r²SCAN, VASP also relaxed the states that are stable or nearly so in a larger supercell, of 280 atoms whose images lie 12.8 Å apart, and corrected them likewise. That changed their energies by −0.12 eV at +2, −0.15 eV at +1, −0.32 eV at 0, −0.44 eV at −1 and −0.51 eV at −2. DD-RSH-CAM wasn't run in that cell, and its energies at those charges are given the same changes. A still larger cell might move a level by up to as much again, either way.", "As the Fermi level rises through the gap, the defect's charge goes from +2 to +1, then 0, then −1. (+2/+1) lies 0.31 eV above the valence-band top and 5.27 eV below the conduction-band bottom. (+1/0) lies 1.56 eV above the valence-band top and 4.02 eV below the conduction-band bottom. (0/−1) lies 4.16 eV above the valence-band top and 1.42 eV below the conduction-band bottom.", "Counting from the valence-band top, the study from r²SCAN's energies, in HSE06's gap of 5.3 eV, has (+2/+1) at 0.26 eV; (+1/0) at 1.70 eV; (0/−1) at 3.52 eV. That puts (+2/+1) 5.04 eV, (+1/0) 3.61 eV and (0/−1) 1.78 eV below HSE06's conduction-band bottom.", "At a charge of +2, it has 10 C at 1.73 to 1.94 Å. At a charge of +1, with one unpaired electron and 65% of the atoms' spin on one Fe, it has 10 C at 1.72 to 2.01 Å. At a charge of 0, with two unpaired electrons and 70% of the atoms' spin on one Fe, it has 10 C at 1.72 to 2.02 Å. At a charge of −1, with one unpaired electron and 71% of the atoms' spin on one Fe, it has 10 C at 1.71 to 2.07 Å.", "The defect's own relaxation in DD-RSH-CAM gained 0.20 eV at +2, 0.09 eV at +1, 0.03 eV at 0, 0.03 eV at −1, 0.05 eV at −2, 0.04 eV at −3 and 0.05 eV at −4.", "At a charge of +1 the defect can capture an electron from the conduction-band bottom, which frees 4.02 eV. The atoms then move, by 0.7 amu^½ Å in mass-weighted distance, and give 0.13 eV to phonons, so the emission peaks at 3.88 eV. By the forces that set off that motion, the phonons' mean energy is 87 meV, and so the Huang–Rhys factor is 1.6. That makes the band 0.25 eV wide at half its height in the cold, and 0.26 eV at 300 K. The two states' parabolas cross 27.9 eV up, which is the classical barrier to capture without light. Any error in DD-RSH-CAM's gap passes into these energies. Stiff modes rule the phonons' mean energy, so the Huang–Rhys factor is a lower bound. This isn't the light of a transition within Fe's own d or f shells, which wasn't calculated. This hybrid's light wasn't checked against measurement.", "The functionals r²SCAN, HSE06 and DD-RSH-CAM agree that this defect can turn positive (a donor level) or negative (an acceptor level), and that it is stable at a charge of +2, +1, 0 and −1. A level counts here however deep it is, and needn't dope the crystal. Further charges may be stable in HSE06. Of the levels that can be compared, (0/−1) differs most: r²SCAN, HSE06 and DD-RSH-CAM put it 66%, 68% and 75% of the way up their gaps, and differ by 9% of the gap. These results aren't independent: each hybrid starts from r²SCAN's structures and spins and tries no other charge, and r²SCAN takes HSE06's band edges.", "Across a series of dopants between the atoms in this crystal, r²SCAN, HSE06 and DD-RSH-CAM mostly agree on the trend of the levels that all three give as values. Among 16 dopants, 144 pairs of those levels have the same charges and lie at least 5% of the gap apart in some functional, and all three put 138 of these pairs in the same order. That leaves out any level that one of them doesn't settle, on which they may agree less. On whether a dopant can turn positive, negative, both or neither anywhere in the gap, they agree for 16 of the 16 whose stable charges all three give.", "The remaining notes are on the crystal's structure and ground state.", "Another structure of this formula, a measured one (COD 1200018) in space group R-3m, whose strongest bonds, judged by their lengths, form layers, lies 113 meV per atom below the crystal."]}, "run_times": {"this_property": ["Our DFT code, r²SCAN DFPT permittivity and Born charges with their ground state (2 atoms, 9×9×9 k-mesh, further k-points of its own for the field's response): 3 s on 4 vCPUs (Intel Xeon 6975P-C).", "Our DFT code, RPA@r²SCAN dielectric matrix at one q-point with its ground state (2 atoms, 3×3×3 k-mesh, 101 empty bands, 150 eV screening cutoff): 1 s on 4 vCPUs (AMD EPYC).", "Our DFT code, DD-RSH-CAM single point (2 atoms, 432 k-points): 1 s on 16 vCPUs (AMD EPYC).", "Our DFT code, DD-RSH-CAM's screened stand-in single point with band energies (2 atoms, 432 k-points, bands at 2 k-points): 2 s on 16 vCPUs (AMD EPYC).", "Our DFT code, r²SCAN single point (2 atoms, 9×9×9 k-mesh): 3 s on 4 vCPUs (AMD EPYC).", "Our DFT code, HSE06 single point with band energies (2 atoms, 432 k-points, bands at 2 k-points): 3 s on 16 vCPUs (Intel Xeon).", "Our DFT code, r²SCAN single point with band energies (2 atoms, 12×12×12 k-mesh, bands at 4 k-points): 2 s on 4 vCPUs (AMD EPYC).", "Our DFT code, r²SCAN DFPT Γ-point phonons, permittivity and Born charges with their ground state (2 atoms, 9×9×9 k-mesh, further k-points of its own for the field's response): 4 s on 4 vCPUs (AMD EPYC).", "pydefect, finite-size charge corrections, 38 runs: 1 to 3 s each on 4 vCPUs, summing to 90 s.", "Its runs, timed or not, include those on the perfect crystal, and the semilocal search for the defect's structures."]}}